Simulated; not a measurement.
{"formula": "Y4NiAg", "space_group": "F-43m", "property": "orbital make-up of the electronic states", "method": {"name": "r²SCAN, with Löwdin's projections of the states", "program": "our DFT code", "known_error": "In our tests on 61 crystals, our DFT code and VASP agreed within 0.05 eV on a centre and 1 point on a share nine times in ten, but another choice of orbitals often changes a share by 10 to 60% of itself, and typically moves a centre by 0.1 eV, or by 0.3 for an early metal's d and 0.7 for a metal's p."}, "notes": ["Our DFT code projects the states on free atoms' orbitals, made orthogonal by Löwdin's method, and our own script averages over energy, so counts and shares are approximate.", "A shell's centre is the mean energy of the middle 80% of its filled states, over all its element's atoms, and its marks are the means around their 10% and 90% points. Its count includes its share of the bonds, so a formally empty shell has one too.", "Energies are from the Fermi level, and states are counted down to −12 eV, or −17 for Y 4d. A shell may have gaps between its marks, so its centre is a mean and needn't be a level. Weight in a distant band can pull a mark far out, and the centre too.", "Densities of states are of both spins, and are converged to about 5%, except beside narrow peaks and in dips. Those at the Fermi level are averaged over about 0.1 eV, so beside a steep edge they take in its tail.", "The rest of the states lies in shells that aren't named, such as most elements' outer s, or in no orbital, as between the atoms. Most metals' empty p shells aren't projected on, so their neighbours' counts and shares take in part of that weight.", "The d shell of Y is wide enough to take in part of the neighbours' states, so its weight in the filled states and at the Fermi level can be too high."], "values": {"filled_shells": {"Y 4d": {"electrons_per_atom": 2.1, "centre_eV": -1.33, "lower_mark_eV": -3.3, "upper_mark_eV": -0.2}, "Ni 3d": {"electrons_per_atom": 8.9, "centre_eV": -2.09, "lower_mark_eV": -2.4, "upper_mark_eV": -1.5}, "Ag 4d": {"electrons_per_atom": 9.7, "centre_eV": -4.92, "lower_mark_eV": -5.4, "upper_mark_eV": -4.4}}, "states_at_the_fermi_level_per_eV_per_atom": 0.82, "mean_states_per_eV_per_atom_in_ranges_from_the_fermi_level": {"−1.5 to 0 eV": 0.78, "−0.3 to 0 eV": 1.18, "0 to 0.3 eV": 0.8, "0 to 1.5 eV": 1.02}, "shares_at_the_fermi_level_percent": {"Y 4d": 76, "Ni 3d": 3, "Ag 4d": 1, "the rest": 20}, "states_at_the_fermi_level_per_eV_per_atom_of_its_element": {"Y 4d": 0.93, "Ni 3d": 0.16, "Ag 4d": 0.046}}, "structure": {"cell": {"a": 13.388}, "sites": [["Y", "16e", 0.1008, 0.1008, 0.1008], ["Y", "24f", 0.3138, 0, 0], ["Y", "24g", 0.5609, 0.25, 0.25], ["Ni", "16e", 0.893, 0.893, 0.893], ["Ag", "16e", 0.3309, 0.3309, 0.3309]], "relaxed_in": "r²SCAN", "starting_structure": "a calculated one from the Alexandria database"}, "ground_state": {"method": "r²SCAN", "program": "our DFT code", "energy_above_hull_meV_per_atom": 0, "magnetic_order": "none"}, "notes_on_the_results": {"notes": ["Within 1.5 eV of the Fermi level the density of states, per eV and atom and averaged over about 0.1 eV, is highest (1.59) at +1.05 eV. It stays above half of that from +0.43 to +1.38 eV. Within 1.5 eV of the Fermi level it is lowest (0.44) at −1.10 eV."]}, "run_times": {"this_property": ["Our DFT code, r²SCAN single point with density of states (24 atoms, 5×5×5 k-mesh, 9×9×9 k-mesh for the density of states): 92 s on 16 vCPUs (Intel Xeon)."]}}